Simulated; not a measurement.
{"material": "A free film of α-PbO₂-type (Pbcn) TiO2 with (001) faces, 6 layers of cations thick, in a 2×1 cell, at its crystal's own lattice, with 2 × (HF taken up) on each face of the cell", "series": ["A free film of α-PbO₂-type (Pbcn) TiO2 with (001) faces, 6 layers of cations thick, in a 2×1 cell, at its crystal's own lattice, with both faces ended alike. What changes is the ending.", "A free film of a compound in the phase α-PbO₂-type (Pbcn) with (001) faces, 6 layers of cations thick, in a 2×1 cell, at its crystal's own lattice, with 2 × (HF taken up) on each face of the cell. What changes is the compound."], "method": "Plane-wave PAW DFT in VASP 6.6.1, with static nuclei and a 600 eV cutoff, on a neutral periodic film of Ti24O48F4H4 with 14 Å of vacuum and a dipole correction. It was cut from the crystal's r²SCAN+rVV10 structure (indexed on a cell of 4.535, 5.497 and 4.885 Å at 90.0°, 90.0° and 90.0°), with a face of 9.069 × 5.497 Å at 90.0°. Energies are on a 1×2 k-mesh that is shifted off Γ. Levels are on a 2×2 one with Γ, which can miss a band's edge, and so are HSE06's energies, as differences from r²SCAN+rVV10's. One-shot HSE06 is HSE06's energy and levels on r²SCAN+rVV10's orbitals, without self-consistency. There is no vibrational energy, substrate or electrode. The learned potential PET-MAD, with an electrostatic term of ours, relaxed 746 arrangements of a face on 2 cuts of the crystal, with the inside held, and then 64 whole films. With its steps, r²SCAN+rVV10 relaxed 5 structures, and this is the lowest that keeps the phase. The others ended +0.04, +0.12, +0.18 and +0.30 eV from it. No larger cell was searched, and no other phase unless the film fell into it. Its cations were cut only as they can be in the face's smallest cell. Every atom was free, with no symmetry. The other functionals' values are single points on that structure and on its crystal's. By our own marks, a film keeps its phase if at most a twentieth of its middle layers' bonds break, as few are new, and as vectors they lie within 0.35 Å of the crystal's on average. A bond that moves by over 1.2 Å counts as broken.", "known_errors": ["We have no measured energy for this sort of ending.", "The crystals' ionisation energies in HSE06, one-shot or self-consistent, against 9 from photoemission on oxides and GaN: 7% off on average (our mark is 10%), and 3 are too large in size; the changes between them are 71% off (mark 50%), and 24 of 27 go the right way. This missed our marks.", "A search with twice the effort, from another seed, found a lower form, by over 0.02 J/m², in 3 of 34 films with an ending or moved ions that keep their phase. The largest gain was 0.09 J/m², or 8% of their mean surface energy.", "The records give the forms so found, but a film with no such start may have missed as much.", "With hydrogen on the faces, the levels depend on which of several nearly tied arrangements is lowest. In 33 of our first 94 watered films with several forms, those within 0.1 eV of each other differed by over 0.5 eV in the vacuum's step, and by up to 1.9 eV, or 30% of an ionisation energy.", "In PBEsol, Quantum ESPRESSO's energies for each area differ from VASP's by 1.1% on average, in 82 of our bare films.", "On average over the 83 of our bare TiO2 films that had both, one-shot HSE06 differs from self-consistent HSE06 by 1.2% in the energy for each area, -0.04 eV (-0.4%) in the ionisation energy and +0.40 eV (+10.1%) in the gap.", "All these functionals put the anatase, brookite and α-PbO₂-type crystals under rutile, but calorimetry has the first two 27 and 7 meV per cation over it (Ranade et al., 2002), so comparisons of TiO2's phases are biased against rutile."], "thickness_at_the_crystal's_density_nm": 1.47, "r²SCAN+rVV10_phase": "Of the 72 bonds that its middle has as cut, it has broken 0, and it has made 0 new. As vectors they lie 0.08 Å from the crystal's. The coordination there is 5.5. So it keeps its phase.", "energies": {"about": "The film's energy over that of its crystal and the gases, for the area of its two faces, so it's their mean. The cell takes up 4 HF, as free molecules at 0 K.", "surface_energy_J_per_m2": {"r²SCAN+rVV10": 0.271, "r²SCAN": 0.107, "PBEsol": 0.089, "LDA": 0.109, "one-shot HSE06": 0.075, "spread_as_percent_of_the_main_value": 72}, "the_compound's_usual_phase": "rutile (P4₂/mnm)", "the_film's_energy_over_that_phase's_crystal_and_the_gases_meV_per_cation": {"r²SCAN+rVV10": 43.6, "r²SCAN": 8.2, "PBEsol": 0.2, "LDA": 0.0, "one-shot HSE06": 10.7}, "its_own_crystal's_part_of_that_meV_per_cation": {"r²SCAN+rVV10": -26.6, "r²SCAN": -19.5, "PBEsol": -23.0, "LDA": -28.2, "one-shot HSE06": -8.7}, "coverage": "4.01 × (HF taken up) per nm²", "energy_of_the_change_from_the_bare_film_eV": {"for": "each (HF taken up)", "r²SCAN+rVV10": -1.981, "r²SCAN": -1.865, "PBEsol": -1.721, "LDA": -2.075, "one-shot HSE06": -1.687, "methods_agree_on_the_sign": "yes"}}, "r²SCAN+rVV10_stress": {"about": "The film's stress beyond its crystal's, as the mean of its two faces. It's positive where a face would shrink, and x is along the cell's first axis.", "surface_stress_N_per_m": {"xx": 0.09, "yy": -0.17, "xy": -0.03}}, "levels_eV": {"the_top's_vacuum_over_the_bottom's": {"r²SCAN+rVV10": 0.0, "r²SCAN": 0.0, "PBEsol": 0.0, "LDA": 0.0}, "about_the_edges": "Against the vacuum beside each face. The film's own edges are its last filled and first empty levels, wherever in the film they lie. The crystal's edges are those of the bulk, placed by the mean potential at the middle layers' cations, so they leave out surface states and confinement.", "the_film's_own_edges": {"r²SCAN+rVV10": {"top": {"ionisation_energy": 8.02, "electron_affinity": 4.96}, "bottom": {"ionisation_energy": 8.02, "electron_affinity": 4.96}, "gap": 3.06}, "one-shot HSE06": {"top": {"ionisation_energy": 8.72, "electron_affinity": 4.05}, "bottom": {"ionisation_energy": 8.73, "electron_affinity": 4.06}, "gap": 4.67}}, "the_crystal's_edges": {"r²SCAN+rVV10": {"top": {"ionisation_energy": 8.03, "electron_affinity": 4.97}, "bottom": {"ionisation_energy": 8.03, "electron_affinity": 4.97}, "gap": 3.06}, "one-shot HSE06": {"top": {"ionisation_energy": 8.68, "electron_affinity": 4.09}, "bottom": {"ionisation_energy": 8.69, "electron_affinity": 4.09}, "gap": 4.59}}, "change_in_the_crystal's_ionisation_energy_from_the_bare_film_as_the_faces'_mean": {"r²SCAN+rVV10": 0.59, "one-shot HSE06": 0.58, "methods_agree_on_the_sign": "yes"}}, "r²SCAN+rVV10_structure": {"about": "Coordinations are Hoppe's effective ones, with their weighted bond lengths. An anion's charge is Bader's, with its hydrogens'. A face's anions are those down to 1.2 Å under its outer layer of cations.", "space_group_within_0.05_A": "P-1", "its_cut_leaves_two_like_faces": true, "the_crystal": {"coordination": 5.6, "bond_A": 1.941, "bader_charge_e": 2.35, "anions": ["16 O on 3 cations at 1.97 Å, -1.18 e"]}, "layers_of_cations_from_the_top": {"coordination": [4.8, 5.5, 5.5, 5.5, 5.5, 4.8], "bond_A": [1.893, 1.936, 1.94, 1.94, 1.936, 1.893], "bader_charge_e": [2.34, 2.34, 2.35, 2.35, 2.34, 2.34]}, "spacings_between_them_A": [2.448, 2.464, 2.426, 2.464, 2.448], "their_changes_from_the_crystal's_percent": [0.2, 0.9, -0.7, 0.9, 0.2], "each_face's_anions_and_any_foreign_ones_inside": {"top": ["2 F on 1 cation at 1.81 Å, -0.66 e", "2 O on 2 cations at 1.82 Å, -1.07 e", "4 O on 3 cations at 1.99 Å, -1.19 e", "2 OH on 2 cations at 2.01 Å, -0.60 e"], "bottom": ["2 F on 1 cation at 1.81 Å, -0.66 e", "2 O on 2 cations at 1.82 Å, -1.07 e", "4 O on 3 cations at 1.99 Å, -1.19 e", "2 OH on 2 cations at 2.01 Å, -0.60 e"]}, "cell_A": [[9.069, 0.0, 0.0], [0.0, 5.497, 0.0], [0.0, 0.0, 29.4]], "fractional_positions": {"F": "0.8629 0.3638 0.7626; 0.8872 0.8638 0.7625; 0.1118 0.1367 0.2375; 0.1361 0.6365 0.2374", "H": "0.0473 0.4942 0.7554; 0.7035 0.9932 0.7553; 0.2955 0.0073 0.2447; 0.9518 0.5061 0.2445", "O": "0.1190 0.5829 0.7370; 0.6314 0.0823 0.7370; 0.6014 0.5991 0.7350; 0.1483 0.0997 0.7349; 0.3972 0.1284 0.6826; 0.3529 0.6285 0.6824; 0.8570 0.6209 0.6819; 0.8929 0.1211 0.6818; 0.6381 0.3757 0.6532; 0.1115 0.8758 0.6532; 0.1352 0.3748 0.6504; 0.6142 0.8744 0.6504; 0.3653 0.3883 0.5972; 0.3844 0.8892 0.5969; 0.8847 0.8770 0.5965; 0.8644 0.3775 0.5964; 0.1145 0.1121 0.5697; 0.1343 0.6166 0.5695; 0.6151 0.1183 0.5695; 0.6354 0.6141 0.5694; 0.3649 0.6197 0.5140; 0.8851 0.1178 0.5136; 0.3848 0.1197 0.5133; 0.8639 0.6179 0.5128; 0.1352 0.3824 0.4872; 0.6143 0.8807 0.4867; 0.1140 0.8826 0.4863; 0.6342 0.3807 0.4859; 0.3636 0.3862 0.4306; 0.3840 0.8820 0.4305; 0.8648 0.3838 0.4304; 0.8846 0.8883 0.4303; 0.1347 0.6228 0.4036; 0.1144 0.1234 0.4035; 0.6147 0.1112 0.4031; 0.6338 0.6121 0.4028; 0.3849 0.1260 0.3496; 0.8639 0.6256 0.3496; 0.8875 0.1246 0.3468; 0.3609 0.6247 0.3467; 0.1062 0.8793 0.3182; 0.1421 0.3795 0.3181; 0.6462 0.3719 0.3176; 0.6018 0.8721 0.3174; 0.8508 0.9006 0.2651; 0.3977 0.4013 0.2649; 0.3676 0.9181 0.2630; 0.8800 0.4174 0.2630", "Ti": "0.7369 0.3854 0.7152; 0.0130 0.8859 0.7150; 0.5114 0.8418 0.7016; 0.2382 0.3425 0.7015; 0.7636 0.6479 0.6265; 0.9858 0.1500 0.6263; 0.5025 0.1842 0.6238; 0.2475 0.6860 0.6236; 0.2472 0.3183 0.5428; 0.5049 0.8239 0.5420; 0.0011 0.8251 0.5405; 0.7452 0.3309 0.5397; 0.2538 0.6695 0.4603; 0.9979 0.1753 0.4595; 0.4942 0.1764 0.4580; 0.7519 0.6820 0.4571; 0.7516 0.3144 0.3764; 0.4966 0.8162 0.3762; 0.0133 0.8504 0.3737; 0.2354 0.3525 0.3735; 0.7608 0.6579 0.2985; 0.4876 0.1586 0.2984; 0.9861 0.1145 0.2849; 0.2622 0.6150 0.2847"}}, "run_times": ["a crystal's r²SCAN+rVV10 relaxation in VASP, with steps from PET-MAD (12 atoms): 394 s on 16 vCPUs (AMD EPYC).", "a search of the faces with the learned potential PET-MAD, 6 runs (36 to 80 atoms): 157 to 561 s each on 16 vCPUs (AMD EPYC, Intel Xeon).", "a film's r²SCAN+rVV10 relaxation in VASP, with steps from PET-MAD, 6 runs (36 to 80 atoms): 855 to 2,687 s each on 16 vCPUs (AMD EPYC, Intel Xeon).", "relaxations with the learned potential PET-MAD, 4 runs (36 to 80 atoms): 19 to 44 s each on 8 vCPUs (AMD EPYC, Intel Xeon).", "a film's single points in VASP, in r²SCAN+rVV10, r²SCAN, PBEsol and the LDA, with Bader's charges by critic2, 2 runs (36 to 80 atoms): 653 to 2,691 s each on 16 vCPUs (AMD EPYC, Intel Xeon).", "a film's one-shot HSE06 single point in VASP, after one in r²SCAN+rVV10 (80 atoms): 1,851 s on 32 vCPUs (AMD EPYC).", "a crystal's single points in VASP, in r²SCAN+rVV10, r²SCAN, PBEsol and the LDA, with Bader's charges by critic2, 3 runs (6 to 24 atoms): 170 to 594 s each on 8 vCPUs (AMD EPYC).", "a crystal's one-shot HSE06 single point in VASP, after one in r²SCAN+rVV10, 2 runs (12 to 24 atoms): 201 to 312 s each on 16 vCPUs (AMD EPYC, Intel Xeon).", "a crystal's single points in VASP, in r²SCAN+rVV10, r²SCAN, PBEsol and the LDA, with Bader's charges by critic2 (12 atoms): 270 s on 16 vCPUs (AMD EPYC).", "a crystal's r²SCAN+rVV10 relaxation in VASP, with steps from PET-MAD (6 atoms): 218 s on 8 vCPUs (AMD EPYC).", "a crystal's one-shot HSE06 single point in VASP, after one in r²SCAN+rVV10, 2 runs (6 to 12 atoms): 256 to 351 s each on 8 vCPUs (AMD EPYC).", "a film's one-shot HSE06 single point in VASP, after one in r²SCAN+rVV10 (36 atoms): 918 s on 16 vCPUs (AMD EPYC).", "a film's HSE06 single point in VASP, after one in r²SCAN+rVV10 (36 atoms): 7,238 s on 32 vCPUs (AMD EPYC).", "a crystal's HSE06 single point in VASP, after one in r²SCAN+rVV10 (12 atoms): 2,236 s on 32 vCPUs (AMD EPYC).", "a molecule's r²SCAN+rVV10 relaxation in VASP, and its single points in the other functionals (2 atoms): 496 s on 16 vCPUs (AMD EPYC)."]}